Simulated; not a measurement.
{"formula": "La3Pd4Ga4", "space_group": "Immm", "property": "electric field gradients and quadrupole couplings", "method": {"name": "r²SCAN", "program": "our DFT code", "known_error": "In our tests on 74 crystals, 83 quadrupole couplings of various elements lay typically 10% from the measured ones, and within 25% four times in five, though small ones can be far off."}, "notes": ["The gradients are for atoms at rest. Vzz is the tensor's principal value of largest size. A coupling is the size of eQVzz/h, for the isotope's tabulated quadrupole moment Q (Stone, IAEA, INDC(NDS)-0833, 2021). A site's number counts its element's sites in the structure's order."], "caution": "Some of these results are doubtful; see the notes after them.", "values": {"sites": {"La1": {"Vzz_1e21_V_per_m2": 4.94, "asymmetry": 0.22, "isotope": "139La", "quadrupole_coupling_size_MHz": 24.6, "highest_NQR_line_MHz": 5.25}, "La2": {"Vzz_1e21_V_per_m2": 4.89, "asymmetry": 0.6, "isotope": "139La", "quadrupole_coupling_size_MHz": 24.3, "highest_NQR_line_MHz": 5.02}, "Pd1": {"Vzz_1e21_V_per_m2": -4.06, "asymmetry": 0.53, "isotope": "105Pd", "quadrupole_coupling_size_MHz": 64.8, "highest_NQR_line_MHz": 18.5}, "Pd2": {"Vzz_1e21_V_per_m2": 16.5, "asymmetry": 0.0, "isotope": "105Pd", "quadrupole_coupling_size_MHz": 263, "highest_NQR_line_MHz": 78.8}, "Ga1": {"Vzz_1e21_V_per_m2": 6.81, "asymmetry": 0.21, "Vzz_axis": "along a", "isotope": "69Ga", "quadrupole_coupling_size_MHz": 28.2, "highest_NQR_line_MHz": 14.2}, "Ga2": {"Vzz_1e21_V_per_m2": 2.93, "asymmetry": 0.97, "Vzz_axis": "along a", "isotope": "69Ga", "quadrupole_coupling_size_MHz": 12.1, "highest_NQR_line_MHz": 6.94}}}, "structure": {"cell": {"a": 4.113, "b": 4.434, "c": 25.969}, "sites": [["La", "2a", 0, 0, 0], ["La", "4j", 0.5, 0, 0.3534], ["Pd", "4i", 0, 0, 0.2522], ["Pd", "4j", 0.5, 0, 0.099], ["Ga", "4i", 0, 0, 0.4507], ["Ga", "4j", 0.5, 0, 0.1977]], "relaxed_in": "r²SCAN", "starting_structure": "a calculated one from the Alexandria database"}, "ground_state": {"method": "r²SCAN", "program": "our DFT code", "energy_above_hull_meV_per_atom": 17, "magnetic_order": "none"}, "notes_on_the_results": {"notes": ["By Löwdin's projections, Ga1's p orbital along the axis of Vzz holds 0.74 electrons, and the two across it 0.82 each on average; Ga2's p orbital along the axis of Vzz holds 0.71 electrons, and the two across it 0.80 each on average. These counts move charge from anions to cations, so they compare only between sites with like neighbours, and to about 0.03 electron. In our tests an imbalance of under 0.2 electron followed the gradient poorly.", "The gradient at Pd1 and Pd2 is what is left of large parts that cancel. In our repeats of gradients over 0.3 × 10²¹ V/m² that passed our other checks, our DFT code's and VASP's sizes differed by over a quarter at 3 of 36 sites of Pd and 12 of 55 of Pt.", "At La1, La2, Pd1 and Pd2, a coarser mesh of k-points may change the gradient by up to a quarter, or by 0.04 × 10²¹ V/m² where it is small.", "Where the asymmetry is near 1, Vzz's sign and axis say little.", "The remaining notes are on the crystal's structure and ground state.", "The crystal lies 17 meV per atom above another structure of this formula, one built by analogy with a form of La₃Pd₄Al₄, in space group Immm too but with its atoms arranged differently."]}, "run_times": {"this_property": ["Our DFT code, r²SCAN single point with electric field gradients (11 atoms, 880 k-points): 28 s on 16 vCPUs (Intel Xeon).", "Our DFT code, r²SCAN single point with electric field gradients (11 atoms, 400 k-points): 65 s on 4 vCPUs (Intel Xeon).", "Our DFT code, r²SCAN single point (11 atoms, 400 k-points): 87 s on 4 vCPUs (Intel Xeon).", "Together these used 18 vCPU-minutes."]}}